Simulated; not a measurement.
{"formula": "TlPbErCl6", "space_group": "P-31c", "property": "band gap", "method": {"name": "HSE06, without phonons or spin–orbit coupling, but for the values that name the coupling", "program": "Our DFT code (and our DFT code for the ground state's spin–orbit coupling)", "known_error": "In our tests on ten halides of Tl or Pb, HSE06 without spin–orbit coupling missed the measured gap by 0.3 eV on average, either way."}, "notes": ["Real 4f levels can lie within the gap, and absorb light below it.", "In our tests on five halides of Tl or Pb, HSE06's gap with the coupling was 0.4 to 1.0 eV narrower than the measured one.", "The remaining notes are on the crystal's structure and ground state.", "Er is calculated as trivalent, with its 4f electrons held in the core, so their moment and levels are left out. Its PAW file is pslibrary's, regenerated with an added f projector that was set by agreement with VASP."], "values": {"band_gap_eV": 4.98, "gap_type": "direct", "valence_top_at": "Γ", "conduction_bottom_at": "Γ", "least_direct_gap_eV": 4.98, "band_gap_with_spin_orbit_eV": 4.24, "least_direct_gap_with_spin_orbit_eV": 4.27}, "structure": {"cell": {"a": 7.254, "c": 12.656}, "sites": [["Tl", "2b", 0, 0, 0], ["Pb", "2c", "1/3", "2/3", 0.25], ["Er", "2d", "2/3", "1/3", 0.25], ["Cl", "12i", 0.0284, 0.3845, 0.6309]], "relaxed_in": "r²SCAN+rVV10", "starting_structure": "a calculated one from the Alexandria database"}, "ground_state": {"method": "r²SCAN+rVV10", "program": "Our DFT code, and our DFT code for spin–orbit coupling", "energy_above_hull_meV_per_atom": 48, "band_gap_eV": 4.41, "band_gap_with_spin_orbit_eV": 3.68, "magnetic_order_without_4f_moments": "none"}, "notes_on_the_results": {"notes": ["The gap with spin–orbit coupling is HSE06's, less the 0.74 eV that the coupling takes from the gap in r²SCAN+rVV10 on this structure. That is only an estimate. The least direct gap with it is estimated in the same way. HSE06 itself wasn't run with the coupling, which the build that ran it can't add with 4f electrons in the core.", "The remaining notes are on the crystal's structure and ground state.", "The earlier builds can't add it with PAW files that hold 4f electrons in the core. The two runs' gaps are 3.67 eV with the coupling and 4.41 eV without it, and the gap that is given adds that change to the ground state's own."]}, "run_times": {"this_property": ["Our DFT code, HSE06 single point with band energies (18 atoms, 12 k-points, bands at 3 k-points): 3.2 min on 16 vCPUs (Intel Xeon)."]}}